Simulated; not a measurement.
{"formula": "KNaBeCl4", "space_group": "P2_1/m", "property": "spin–orbit splittings at the band edges", "method": {"name": "r²SCAN with spin–orbit coupling", "program": "dft", "known_error": "In our tests on 11 semiconductors with no atom heavier than tellurium, r²SCAN's split-off energies were typically 5% under the measured ones (in Carrier and Wei, arXiv:cond-mat/0403409), while its gaps are usually too narrow, and its spin splittings have had only one test against measurement (Sakano et al., arXiv:1205.3005)."}, "notes": ["The bands, and so the gap, were made self-consistent with spin–orbit coupling, with no atom moved.", "The crystal has an inversion, which with time reversal keeps every level twofold, so no band's spins are split.", "The remaining notes are on the crystal's structure and ground state.", "The gap of a halide in r²SCAN+rVV10 is typically 25 to 35% too narrow, by our tests."], "values": {"r²SCAN_gap_without_the_coupling_eV": 6.26, "r²SCAN_gap_with_the_coupling_eV": 6.26, "valence_top_at": "Γ", "conduction_bottom_at": "Γ", "valence_spin_splitting_meV": 0, "valence_spin_splitting_coefficient_α_eV_Å": 0, "conduction_spin_splitting_meV": 0, "conduction_spin_splitting_coefficient_α_eV_Å": 0}, "structure": {"cell": {"a": 6.302, "b": 6.659, "c": 8.217, "beta": 108.56}, "sites": [["K", "2e", 0.2243, 0.25, 0.4297], ["Na", "2e", 0.2799, 0.25, 0.9518], ["Be", "2e", 0.7133, 0.25, 0.8131], ["Cl", "2e", 0.9008, 0.25, 0.6519], ["Cl", "2e", 0.9069, 0.25, 0.0599], ["Cl", "4f", 0.4936, 0.5079, 0.2346]], "relaxed_in": "r²SCAN+rVV10", "starting_structure": "a calculated one from the Alexandria database"}, "ground_state": {"method": "r²SCAN+rVV10", "program": "dft", "energy_above_hull_meV_per_atom": 2, "magnetic_order": "none"}, "notes_on_the_results": {"notes": ["Without the coupling, neither edge is a threefold level that lies clear of the other bands, so no split-off energy is given."]}, "run_times": {"this_property": ["r²SCAN single point, 2 runs (14 atoms): 7 s (30 k-points) and 17 s (120 k-points) on 4 vCPUs.", "r²SCAN single point with band energies (14 atoms, 30 k-points, bands at 75 k-points): 10 s on 16 vCPUs (AMD EPYC).", "r²SCAN single point with band energies (14 atoms, 30 k-points, bands at 5 k-points): 8 s on 4 vCPUs (AMD EPYC).", "r²SCAN+SOC single point with band energies (14 atoms, 30 k-points, with a search for the band edges over many further k-points): 11 s on 16 vCPUs (AMD EPYC).", "Together these used 7.7 vCPU-minutes."]}}